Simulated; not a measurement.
{"formula": "BaAg2HfS4", "space_group": "I222", "property": "spin–orbit splittings at the band edges", "method": {"name": "r²SCAN with spin–orbit coupling", "program": "dft", "known_error": "In our tests on 11 semiconductors with no atom heavier than tellurium, r²SCAN's split-off energies were typically 5% under the measured ones (in Carrier and Wei, arXiv:cond-mat/0403409), while its gaps are usually too narrow, and its spin splittings have had only one test against measurement (Sakano et al., arXiv:1205.3005)."}, "notes": ["The bands, and so the gap, were made self-consistent with spin–orbit coupling, with no atom moved.", "Coordinates of k are in the reciprocal axes of the conventional cell.", "The remaining notes are on the crystal's structure and ground state.", "r²SCAN+rVV10 puts Cu's and Ag's filled d levels too high, so such a compound's gap is typically 0.6 to 1.1 eV too narrow, and can close."], "structure": {"cell": {"a": 6.613, "b": 7.233, "c": 8.242}, "sites": [["Ag", "4i", 0, 0, 0.3249], ["Ba", "2b", 0.5, 0, 0], ["Hf", "2d", 0, 0.5, 0], ["S", "8k", 0.1981, 0.3025, 0.8292]], "relaxed_in": "r²SCAN+rVV10", "starting_structure": "a calculated one from the Alexandria database"}, "values": {"r²SCAN_gap_without_the_coupling_eV": 1.32, "r²SCAN_gap_with_the_coupling_eV": 1.3, "valence_top_at": "zone-boundary point k = (0, 0, 1)", "conduction_bottom_at": "near k = (0.67, 0, 0)", "valence_spin_splitting_meV": 0, "valence_spin_splitting_coefficient_α_eV_Å": 0.1, "conduction_spin_splitting_meV": 25}, "ground_state": {"method": "r²SCAN+rVV10", "program": "dft", "energy_above_hull_meV_per_atom": 72, "magnetic_order": "none"}, "notes_on_the_results": {"notes": ["Without the coupling, neither edge is a threefold level that lies clear of the other bands, so no split-off energy is given.", "Spins at the valence edge: the band's two branches lie within 1 meV of each other. Near the zone-boundary point k = (0, 0, 1) they part by 2αk, with a linear coefficient α of 0.10 eV Å along [0 1 0], 0.05 along [0 0 1], and under 0.05 at right angles to both. The spins point towards the point or away from it, in a radial pattern, one way where k lies along [0 0 1] and the other way where it lies across that. Their component along any one axis makes up at most 73% of their squared length, with each direction of k weighted by its splitting squared. Rashba's pattern makes up 0% of the spins' squared length, with the same weights.", "Spins at the conduction edge: the band's two branches lie 25 meV apart, with their spins along [1 0 0]. The edge is a valley away from the k-points at which time reversal makes them meet, so it has no linear coefficient. Of such points the band comes nearest to the edge at Γ, 33 meV higher, near which its branches part by 2αk, with α of 0.24 eV Å along [1 0 0], 0.14 along [0 0 1], and next to nothing at right angles to both."]}, "run_times": {"this_property": ["r²SCAN single point, 2 runs (8 atoms): 17 s (4×4×4 k-mesh) and 17 s (192 k-points) on 4 vCPUs (AMD EPYC).", "r²SCAN single point with band energies, 3 runs (8 atoms, 4×4×4 k-mesh): from 11 s (bands at 15 k-points) to 25 s (bands at 70 k-points) on 4 vCPUs (AMD EPYC), summing to 50 s.", "r²SCAN+SOC single point with band energies (8 atoms, 4×4×4 k-mesh, with a search for the band edges over many further k-points): 25 s on 16 vCPUs (AMD EPYC).", "Together these used 12 vCPU-minutes."]}}